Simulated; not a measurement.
{"film": "amorphous Ga–Zn oxide (Ga:Zn = 2:1)", "defect": "one added H", "method": "Plane-wave PAW DFT in VASP 6.6.1, with the potentials In_d, Ga_d_GW, Zn, O and H, at 450 eV, in a periodic amorphous cell of about 72 metal atoms, made self-consistent at the one k-point (¼, ¼, ¼). Each run begins with a rough one in PBEsol, which in a charged cell gives a BRMIX warning, as it starts from neutral atoms. Every run is a single point at a structure that r²SCAN relaxed in our DFT code, in a cell that a learned potential had quenched. A defect's structure is a minimum from a search about one site. It needn't be the lowest there, nor its charge the stable one. The cell has one defect for about 100 O, and a uniform background cancels any charge. Its O are matched to the perfect film's by the least movement, which also names any vacant site, and a distance from the defect is from the nearest of that site and its H. The O K edge is the absorption of X-rays by one O's 1s electron, in the dipole approximation, as the mean of three polarisations. The cell is made self-consistent, without spin, with a whole 1s electron or half of one taken from that O and from the cell, in the meta-GGA r²SCAN or LAK. With that density held, the empty levels are found at four special k-points. A line's energy is its level, plus the cost in total energy of the whole hole in the same functional, plus one constant for each method, which puts crystalline ZnO's highest peak at 537.6 eV, the median of seven published spectra, which span 1.1 eV. Lines are Gaussians, 1 eV wide at half height, and there are no vibrations or excitations of a second electron. Everything is for 528 to 548 eV. The edge is where the cross-section first reaches 0.25 Mb, the mean energy is weighted by it, and a peak is a maximum that stands out by 3% of the highest. An initial-state shift is the depth of r²SCAN's 1s level with no hole, less the mean in the perfect cell. For that, the levels of the half of the atoms that lie furthest from the defect are aligned with the perfect cell's. The O is the hydroxyl's, or at a vacancy the one within 4 Å whose level the vacancy changes most, up or down. It's compared with the O at the same site of the perfect film. A film's spectrum would be the mean over all its O. The initial-state shifts aren't corrected for the charged defect's periodic images or background. In, Ga and Zn count as bonded to O within 2.65, 2.35 and 2.5 Å, and to H within 2.45, 2.2 and 2.25, and H to O within 1.3.", "film's_making": "The film is modelled by 8 cubic, periodic and stoichiometric cells of 168 atoms, with no surface and no hydrogen of their own. A learned potential cooled each from a melt, at 10 K/ps from 1,900 to 700 K, at no pressure. r²SCAN relaxed the cells to zero pressure, though a cube keeps a shear stress of about 1 GPa, and aged them: it put a vacancy (neutral, and +2) or a proton at each O, or a hydride beside each metal atom, relaxed, undid that and relaxed again, and kept any form that was over 0.04 eV lower with no O–O or metal–metal bond. A wider search can still find lower ones. A sputtered or ALD film isn't made so, and its structure may differ.", "known_errors": "At three sites in r²SCAN with a whole hole, a 3×3×3 mesh in place of the four k-points changed the cross-section by 1% on average, and moved the edge and peaks by at most 0.1 eV, though a faint peak can come or go. No larger cell was tried, and no second code has repeated a spectrum.", "lab_check": "Six measured peaks of crystalline β-Ga₂O₃, In₂O₃ and Mg(OH)₂ were compared with our nearest ones. On the scale that we had fixed beforehand, from the highest peaks of ZnO and MgO, r²SCAN's with a whole hole were 1.0 eV off on average, or 30% of the peaks' spacing, which misses our bar of 15%. That matched different peaks of MgO, so after seeing the spectra we set the scale here on ZnO alone. On it the miss is 0.5 eV (15%) with a whole hole in either functional, which is no fresh test. Half a hole does as well on the oxides, but gives no separate first peak in the hydroxide. The heights weren't checked, and we found no measured spectrum of a film like these or of a defect.", "series": "O K edges: added H atoms in amorphous Ga–Zn oxide (Ga:Zn = 2:1)", "cell": {"name": "cell 8, site 77", "atoms_with_no_defect": "Ga48 Zn24 O96", "side_Å": 12.94, "film's_density_g/cm³": 5.08}, "charge": "+1", "hydrogen_is": "a hydroxyl", "atoms_within_4_Å_of_the_defect_or_described_below,_by_their_numbers_in_this_cell,_xyz_in_Å": "H 168: 0.00 0.00 0.00; O 93: 0.15 0.68 0.68; O 159: 1.10 -1.04 -1.16; O 131: -2.04 -0.99 -0.58; Zn 51: 1.49 1.88 -0.05; Ga 43: -1.15 0.68 2.05; Ga 28: 2.31 -1.11 0.31; Zn 54: -0.67 -1.90 -1.63; Ga 3: -2.49 0.79 -0.97; O 115: 1.25 -2.08 1.51; O 87: -2.41 1.56 0.71; O 77: -1.45 1.31 -2.41; O 99: 3.03 0.61 0.31; O 125: 1.66 2.10 -1.97; O 121: 0.14 0.01 3.35; O 150: -2.41 -0.67 2.30; Ga 1: -2.86 -1.79 0.92; Ga 15: 1.82 -1.16 -2.85; Zn 59: 0.42 1.65 -3.29; Zn 53: 0.76 -1.79 3.39; O 106: -1.27 2.41 2.87; O 75: 1.42 3.62 0.84", "about_this_form": ["The film doesn't go back once this defect is undone, so its changes include a lasting rearrangement."], "O": "atom 93", "is": "a hydroxyl's O", "neighbours_(and_how_many_O_each_metal_has)": "Ga at 1.89 Å (5 O), Zn at 1.95 Å (4 O); H at 0.968 Å", "from_the_defect_Å": 0.97, "in_the_perfect_film": "Ga at 1.84 Å (5 O), Zn at 1.90 Å (4 O), Zn at 1.93 Å (3 O)", "moved_from_there_Å": 0.21, "initial-state_shift_in_r²SCAN_eV": 0.3, "of_which_the_change_from_the_perfect_film_eV": 1.01, "absorption_in_the_perfect_film": {"cross-section_in_Mb_at_every_0.5_eV_from_528_eV": {"r²SCAN, whole hole": "0.00 0.00 0.00 0.00 0.00 0.00 0.02 0.07 0.22 0.42 0.62 0.71 0.68 0.68 0.68 0.74 0.82 0.95 1.16 1.25 1.02 0.77 0.65 0.58 0.53 0.48 0.47 0.46 0.43 0.39 0.35 0.35 0.36 0.35 0.33 0.35 0.38 0.38 0.39 0.40 0.38", "r²SCAN, half a hole": "0.00 0.00 0.00 0.00 0.00 0.02 0.05 0.14 0.25 0.40 0.52 0.57 0.60 0.57 0.57 0.63 0.74 0.96 1.31 1.46 1.22 1.06 0.95 0.80 0.69 0.68 0.66 0.63 0.56 0.49 0.46 0.46 0.44 0.40 0.40 0.42 0.43 0.46 0.48 0.44 0.40", "LAK, whole hole": "0.00 0.00 0.00 0.00 0.00 0.00 0.03 0.11 0.27 0.47 0.62 0.64 0.61 0.64 0.70 0.78 0.82 0.97 1.18 1.19 0.90 0.69 0.60 0.54 0.50 0.46 0.47 0.46 0.43 0.39 0.35 0.35 0.36 0.33 0.32 0.35 0.37 0.37 0.38 0.38 0.36"}, "peaks_in_eV_(and_Mb)": {"r²SCAN, whole hole": "537.4 (1.26)", "r²SCAN, half a hole": "537.4 (1.47), 546.9 (0.48)", "LAK, whole hole": "533.3 (0.65), 537.2 (1.23)"}, "edge_eV": {"r²SCAN, whole hole": 532.09, "r²SCAN, half a hole": 532.0, "LAK, whole hole": 531.93}, "mean_energy_eV": {"r²SCAN, whole hole": 538.81, "r²SCAN, half a hole": 539.21, "LAK, whole hole": 538.74}}, "absorption_with_the_defect": {"cross-section_in_Mb_at_every_0.5_eV_from_528_eV": {"r²SCAN, whole hole": "0.00 0.00 0.00 0.00 0.00 0.00 0.00 0.00 0.00 0.01 0.04 0.11 0.23 0.38 0.60 0.80 1.01 1.26 1.42 1.40 1.34 1.17 1.05 0.91 0.72 0.63 0.57 0.52 0.49 0.54 0.57 0.51 0.44 0.40 0.36 0.34 0.32 0.30 0.32 0.37 0.37", "r²SCAN, half a hole": "0.00 0.00 0.00 0.00 0.00 0.00 0.00 0.00 0.01 0.02 0.06 0.12 0.19 0.29 0.37 0.46 0.55 0.66 0.79 0.96 1.18 1.43 1.66 1.40 1.07 0.95 0.86 0.73 0.70 0.76 0.77 0.71 0.63 0.56 0.51 0.46 0.39 0.37 0.40 0.41 0.43", "LAK, whole hole": "0.00 0.00 0.00 0.00 0.00 0.00 0.00 0.00 0.00 0.01 0.04 0.11 0.23 0.39 0.60 0.80 0.99 1.26 1.44 1.40 1.29 1.11 1.01 0.91 0.70 0.60 0.55 0.50 0.47 0.50 0.56 0.52 0.45 0.40 0.38 0.35 0.31 0.29 0.31 0.35 0.37"}, "peaks_in_eV_(and_Mb)": {"r²SCAN, whole hole": "537.1 (1.42), 542.9 (0.57)", "r²SCAN, half a hole": "539.0 (1.66), 542.8 (0.77)", "LAK, whole hole": "537.1 (1.44), 543.0 (0.56)"}, "edge_eV": {"r²SCAN, whole hole": 534.08, "r²SCAN, half a hole": 534.3, "LAK, whole hole": 534.07}, "mean_energy_eV": {"r²SCAN, whole hole": 539.58, "r²SCAN, half a hole": 540.43, "LAK, whole hole": 539.56}}, "change_from_the_perfect_film_eV": {"edge": {"r²SCAN, whole hole": 1.99, "r²SCAN, half a hole": 2.3, "LAK, whole hole": 2.14}, "mean energy": {"r²SCAN, whole hole": 0.77, "r²SCAN, half a hole": 1.22, "LAK, whole hole": 0.82}}, "run_times": ["r²SCAN ground state, with core levels and field gradients, in VASP, 2 runs (168 to 169 atoms): 683 to 736 s each on 16 vCPUs (AMD EPYC).", "r²SCAN single point with a core hole, and its absorption at that density, in VASP, 2 runs (168 to 169 atoms): 2,149 to 2,263 s each on 16 vCPUs (AMD EPYC).", "r²SCAN single point with half a core hole, and its absorption at that density, in VASP, 2 runs (168 to 169 atoms): 1,957 to 2,697 s each on 16 vCPUs (AMD EPYC).", "LAK single point with a core hole, and its absorption at that density, in VASP, 2 runs (168 to 169 atoms): 1,869 to 2,534 s each on 16 vCPUs (AMD EPYC, Intel Xeon).", "LAK ground state, with core levels and field gradients, in VASP, 2 runs (168 to 169 atoms): 470 to 845 s each on 16 vCPUs (AMD EPYC, Intel Xeon)."]}